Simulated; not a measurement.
{"formula": "MgTi2NiPt2Zn2", "space_group": "P-4m2", "property": "Bader charges", "method": {"name": "r²SCAN, with Bader's analysis of the density", "program": "our DFT code", "known_error": "In our tests on over 100 crystals, our DFT code's and VASP's mean charges of an element differed by 0.01 e in the median, and by about 0.3 e at most, in perchlorates, where our DFT code's match a calculation with all the electrons."}, "notes": ["Sites are numbered by element in the order of the structure's list, and are given only where an element's atoms differ by 0.05 e or more.", "A Bader charge is not an oxidation state: in a salt it's usually smaller, and in an alloy it also counts how the atoms share the space.", "Our own script averages the atoms' charges, and gives any maximum of the density on a bond between two like atoms of a non-metal or metalloid to those atoms.", "Electrons between the atoms, as in an electride, count as an atom's unless the density has a maximum there.", "The values leave out spin–orbit coupling."], "caution": "The crystal's structure or ground state is in some doubt; see the notes after the results.", "values": {"mean_charges_e": {"Mg": 1.56, "Ti": 1.41, "Ni": -0.31, "Pt": -2.06, "Zn": 0.04}, "charges_of_unlike_sites_e": {"Pt1": -2.23, "Pt2": -1.89}, "mean_basin_volumes_Å3": {"Mg": 5.4, "Ti": 10.2, "Ni": 13.6, "Pt": 25.0, "Zn": 13.4}}, "structure": {"cell": {"a": 4.314, "c": 6.241}, "sites": [["Mg", "1a", 0, 0, 0], ["Ti", "2g", 0, 0.5, 0.2684], ["Ni", "1c", 0.5, 0.5, 0.5], ["Pt", "1b", 0.5, 0.5, 0], ["Pt", "1d", 0, 0, 0.5], ["Zn", "2g", 0, 0.5, 0.7431]], "relaxed_in": "r²SCAN", "starting_structure": "a calculated one from the Open Quantum Materials Database"}, "ground_state": {"method": "r²SCAN", "program": "our DFT code", "energy_above_hull_meV_per_atom": 89, "magnetic_order": "antiferromagnetic"}, "notes_on_the_results": {"notes": ["The remaining notes are on the crystal's structure and ground state.", "Only some starts reach its moments, and DFT often gives such a metal moments that the real one lacks, so this one's may not be real."]}, "run_times": {"this_property": ["Our DFT code, r²SCAN single point with Bader charges (16 atoms, 384 k-points, spin-polarised): 71 s on 16 vCPUs (AMD EPYC)."]}}